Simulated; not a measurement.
{"material": "amorphous Sb₃₀Ge₉Se₆₁", "nominal_atomic_percent": {"Ge": 9.0, "Sb": 30.0, "Se": 61.0}, "how_its_cells_were_made": "A learned potential (a NEP) cooled 6 melts of about 100 atoms (starting temperature 1200 K) at 0.7 K/ps, under 0.3 GPa, and another, PET-MAD, annealed them. VASP, in r²SCAN+rVV10 without spin, then relaxed each glass's atoms and volume at 0 K. The melts were cooled under a load, which was chosen to bring six trial glasses near their measured densities. So fast a quench leaves more disorder than a real glass has, and the composition may really crystallise or unmix.", "cells": 6, "density": {"method": "The volume that VASP's r²SCAN+rVV10 gave after the learned potential's quench.", "known_error": "It was about 4% under the measured density in 32 chalcogenide glasses and films.", "g_per_cm3": 4.97}, "thermal_conductivity": {"method": "Calculated by the harmonic theory of Allen and Feldman, in r²SCAN+rVV10 without spin, by our plane-wave PAW DFT code. That relaxed each cell's atoms again at its volume, to 0.003 eV/Å, and found its force constants by perturbation theory, at 300 eV and Γ. They were interpolated to 4×4×4 wavevectors, with the long-ranged forces of the Born charges. A mode's diffusivity sums its couplings to the others by the heat flux, and we gave that sum's delta function a Gaussian's standard deviation of 0.34 to 0.35 meV, which is four spacings of the lower half of the modes. The modes have Bose–Einstein statistics, and the structure is frozen at every temperature. Anharmonicity, the long free paths of sound waves, any electrons' heat and a film's interfaces are left out.", "known_error": "It usually reads low, and it failed its check on changes. For about 35 chalcogenide glasses and films at room temperature, it gave a median of about 0.75 of the measured value, and 0.6 to 1.15 for eight in ten. Most bulk selenides read about 0.7, as did Ge₂Sb₂Te₅, the best-measured film, while one laboratory's films and two Te-rich glasses mostly read high. It followed the changes among bulk Ge–Ga–Se glasses, but among like tellurides it did worse than assuming none. Other temperatures are unchecked, and many such glasses soften or crystallise below 600 K.", "numerical_tests": "In tests on about ten chalcogenide cells, another k-point moved the value at 300 K by up to 4%, and the recommended 500 eV by about 1% at most. Leaving out the Born charges' forces lowered it by 2 to 6%. VASP's force constants, with our own sum, gave 7% more in one cell. Twice the atoms moved GeSe₂'s by −1 ± 3%.", "at_300_k_w_per_m_k": 0.165, "its_standard_error_over_the_cells": 0.006, "by_cell_at_300_k_w_per_m_k": {"1": 0.181, "2": 0.147, "3": 0.172, "4": 0.177, "5": 0.154, "6": 0.16}, "thermal_diffusivity_at_300_k_mm2_per_s": 0.126, "by_temperature_w_per_m_k": {"100 K": 0.148, "150 K": 0.158, "200 K": 0.162, "250 K": 0.164, "300 K": 0.165, "400 K": 0.166, "500 K": 0.167, "600 K": 0.167}}, "minimum_thermal_conductivity": {"method": "Cahill and Pohl's formula, for comparison, with the speeds of sound from Voigt's averages of VASP's r²SCAN+rVV10 elastic constants. For those a learned potential proposed how the ions follow a strain.", "known_error": "It reads high. For about 35 chalcogenides, the value at 300 K was a median 1.3 times the measured one, and 1.1 to 2.1 for eight in ten. Such cells' Young's moduli average about 14% under the measured ones, so the speeds are probably a little low.", "longitudinal_and_transverse_speeds_km_per_s": [2.27, 1.22], "at_300_k_w_per_m_k": 0.26, "at_high_temperature_w_per_m_k": 0.27}, "thermodynamics": {"method": "Our harmonic sums over the same r²SCAN+rVV10 modes of our DFT code, at constant volume.", "known_error": "They weren't checked against measurements. They leave out anharmonicity, expansion, the glass transition and the configurational entropy.", "heat_capacity_j_per_g_k": {"100 K": 0.203, "150 K": 0.235, "200 K": 0.25, "250 K": 0.258, "300 K": 0.262, "400 K": 0.267, "500 K": 0.269, "600 K": 0.271}, "vibrational_entropy_at_300_k_j_per_k_and_mole_of_atoms": 43.7, "zero_point_energy_mev_per_atom": 23.6}, "vibrations": {"method": "Our sums over the same harmonic r²SCAN+rVV10 modes and Allen–Feldman diffusivities of our DFT code, with the cells pooled. A participation ratio is 1 where all atoms share a mode's energy equally.", "known_error": "They weren't checked against measurements. In four cells of various glasses, VASP's wavenumbers agreed within about 5 cm⁻¹ (root mean square). So small a cell describes the lowest band poorly, and overstates a localised mode's participation ratio.", "columns": ["per cent of the modes", "their mean diffusivity in mm²/s", "per cent of the conductivity at 300 K", "their mean participation ratio at Γ", "per cent of the infrared intensity at Γ, by the Born charges of every cell"], "by_wavenumber_per_cm": {"0 to 20": [2.6, 0.471, 10.2, 0.36, 0.6], "20 to 40": [9.3, 0.29, 22.3, 0.49, 2.2], "40 to 60": [12.0, 0.203, 20.0, 0.48, 4.0], "60 to 80": [12.3, 0.155, 15.6, 0.45, 5.6], "80 to 100": [11.4, 0.115, 10.6, 0.4, 7.9], "100 to 120": [7.5, 0.078, 4.7, 0.3, 7.8], "120 to 140": [4.9, 0.054, 2.1, 0.19, 5.7], "140 to 160": [3.2, 0.054, 1.4, 0.1, 10.3], "160 to 180": [5.5, 0.066, 2.8, 0.17, 14.7], "180 to 200": [9.1, 0.066, 4.6, 0.26, 15.3], "200 to 220": [9.7, 0.055, 4.0, 0.25, 8.4], "220 to 240": [4.1, 0.023, 0.7, 0.11, 2.8], "240 to 260": [1.5, 0.021, 0.2, 0.06, 3.2], "260 to 280": [2.8, 0.013, 0.3, 0.06, 4.7], "280 to 300": [3.0, 0.013, 0.3, 0.06, 4.8], "300 to 320": [1.1, 0.008, 0.1, 0.05, 2.1]}}, "dielectric_response": {"method": "Perturbation theory in r²SCAN+rVV10 by our DFT code, on one shifted k-point, with the ions' part from the harmonic modes at Γ. One soft mode can dominate that part in a cell, so these are medians over every cell.", "known_error": "These weren't checked against measurements, and defect levels in a quenched cell's gap can inflate them. In 99 chalcogenide cells the electronic constant was a median 6% above that of a method in VASP, and the static one 9%. In cells 2, 3 and 5, the program warned that the k-points may be too few for this response.", "electronic_dielectric_constant": 9.55, "static_dielectric_constant": 23.2, "mean_born_charges_e": {"Ge": 2.55, "Sb": 3.16, "Se": -1.93}}, "run_times": ["r²SCAN+rVV10 relaxation, perturbation theory with a field and Allen–Feldman sums in our DFT code, 6 runs (100 atoms): 911 to 1,232 s each on 16 vCPUs (AMD EPYC)."]}